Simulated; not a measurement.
{"material": "Mo(110) on ZnF₂(100) (rutile structure)", "family": "metal films on oxides and halides", "design": {"metal": "Mo(110)", "substrate": "ZnF2(100)"}, "interface": "Mo(110) on ZnF₂(100) (rutile structure)", "metal_structure": "bcc", "model": "A clean film on a clean face, at 0 K. It is strained to a common cell with at least six of its atoms to a layer, and never to a smaller one or a multiple of that, even where the two lattices match, so it usually meets the face at many different sites. The work of adhesion is the work to part them, or twice the metal's surface energy if that is less. The contact angle follows from it by the Young–Dupré equation.", "method": "r²SCAN+rVV10 with PAW at 450 eV, in the DFT code. The learned potential PET-MAD searched for the face's reconstruction and the film's placing, and DFT relaxed the lowest that it found, with the ceramic's lower half held and the film's outer layers rigid. There is no dipole correction. Each material's crystal and surface energy, and an insulator's band edges, were calculated once beforehand, and aren't among this design's timed runs.", "check_against_measurements": {"summary": "The work of adhesion was compared with published wetting, mostly read at second hand (Harding 1970, Ogino 1973, Li 1992, Gladkikh 2015, and others). Nearly all is of liquid drops, whose works were divided by 0.78, the median ratio of the liquids' measured tensions to the calculated surface energies. On 46 pairs, changes were 0.73 J/m² off, against 0.84 for predicting none, but changes of substrate alone were no better than predicting none, and Fe, Co and Ni on silica came out about 1 J/m² too low. So the least change is supported only for a change of metal. A single contact angle, fitted to all pairs, does better, at 0.60. Pairs that reacted in the laboratory were left out, though some are allowed here, such as Ti on MgO. The angle was not scored, and the height and the barrier are unchecked. Three pairs that were found later, on Y₂O₃ and BaTiO₃, were missed by 0.4 to 0.6 J/m², and leave those figures nearly as they are. Only 16 of the listed crystals were compared, so the rest are unchecked, as are films of Sb, Bi and compounds.", "properties": {"work of adhesion": {"bar": "missed, with an error in a change of 0.73 J/m² where at most 0.45 was allowed, and 73% of signs right where 80% were needed", "least_change_taken_as_resolved": "0.8 J/m²"}}, "failed": {"a work of adhesion's change between two substrates": "an error in a change of 0.68 J/m², against a bar of 0.45 and 0.60 for predicting no change"}}, "caution": "Some of these results are doubtful; see the notes after them.", "work_of_adhesion_J_per_m2": 1.81, "work_to_part_J_per_m2": 1.81, "work_to_part_before_sides_relax_J_per_m2": 5.21, "work_to_part_by_PET_MAD_J_per_m2": 1.31, "given_back_as_sides_relax_J_per_m2": {"film": 0.16, "ceramic": 3.24}, "contact_angle_degrees": 118, "metal_surface_energy_J_per_m2": 3.37, "ceramic_surface_energy_mean_of_both_faces_J_per_m2": 0.8, "first_layer_above_highest_ceramic_atom_angstrom": 1.36, "first_layer_to_nearest_ceramic_atom": {"Mo–F": {"least_angstrom": 2.09, "mean_angstrom": 2.2, "film_atoms": 8, "film_atoms_near_the_least": 8, "near_means_within_angstrom": 0.35}, "Mo–Zn": {"least_angstrom": 2.7, "mean_angstrom": 2.84, "film_atoms": 8, "film_atoms_near_the_least": 7, "near_means_within_angstrom": 0.35}}, "in_the_top_angstrom_of_a_cell_of_the_bare_face": "1 F and 1 Zn", "area_angstrom2": 58.4, "film_principal_strains": [0.0427, 0.0021], "angle_as_laid_between_film_shortest_in_plane_bond_and_face_shortest_repeat_degrees": 12.1, "k_mesh": [5, 3, 1], "electron_barrier_with_HSE06_edges_eV": 1.47, "ceramic_HSE06_gap_on_its_mesh_eV": 6.19, "barrier_range_over_the_middle_atoms_eV": 0.42, "barrier_definition": "The bulk's HSE06 conduction edge, lined up on the electrostatic potential at the slab's middle atoms, less the slab's r²SCAN+rVV10 Fermi level. The range is the span of those atoms' line-ups. That span is between single sites of a thin, relaxed slab, and isn't the mean's error. In 173 test designs the innermost atoms alone moved the mean by at most about 0.25 eV.", "bulk_HSE06_and_r2SCAN_edges_seconds_on_16_CPUs": 20, "crystals": ["ZnF₂ is indexed in P42/mnm, with a = 4.683 Å, c = 3.118 Å, as DFT relaxed it. It started from the Crystallography Open Database's entry 2103615, which PET-MAD relaxed first."], "structure_relaxed_by_PET_MAD": {"cell_angstrom": [[-4.683, 3.118, 0.0], [-4.683, -9.355, 0.0], [0.0, 0.0, 28.048]], "elements": ["F", "F", "F", "F", "Zn", "Zn", "Zn", "Zn", "F", "F", "F", "F", "F", "F", "F", "F", "Zn", "Zn", "Zn", "Zn", "F", "F", "F", "F", "F", "F", "F", "F", "Zn", "Zn", "Zn", "Zn", "F", "F", "F", "F", "F", "F", "F", "F", "Zn", "Zn", "Zn", "Zn", "F", "F", "F", "F", "Mo", "Mo", "Mo", "Mo", "Mo", "Mo", "Mo", "Mo", "Mo", "Mo", "Mo", "Mo", "Mo", "Mo", "Mo", "Mo", "Mo", "Mo", "Mo", "Mo", "Mo", "Mo", "Mo", "Mo", "Mo", "Mo", "Mo", "Mo", "Mo", "Mo", "Mo", "Mo"], "positions_angstrom": [[-7.647, -6.24, 5.5], [-7.647, -3.122, 5.5], [-2.964, -0.004, 5.5], [-2.964, -3.122, 5.5], [-7.073, -4.681, 6.48], [-2.39, -4.681, 6.48], [-2.39, 1.556, 6.48], [-2.39, -1.563, 6.48], [-5.988, -6.238, 7.346], [-5.988, -3.12, 7.346], [-1.305, -0.001, 7.346], [-5.988, -0.001, 7.346], [-8.394, -4.678, 7.964], [-3.711, -4.678, 7.964], [-3.711, 1.558, 7.964], [-3.711, -1.56, 7.964], [-4.685, -6.237, 8.852], [-4.685, -3.119, 8.852], [-0.002, -0.0, 8.852], [-4.685, -0.0, 8.852], [-5.606, -4.678, 9.776], [-5.606, -1.559, 9.776], [-5.606, -7.796, 9.776], [-0.923, -1.559, 9.776], [-7.963, -6.193, 10.306], [-3.251, -6.239, 10.319], [-3.292, -0.001, 10.322], [-3.25, -3.156, 10.303], [-7.016, -4.653, 11.22], [-2.282, -4.711, 11.201], [-2.434, 1.608, 11.157], [-2.315, -1.603, 11.157], [-6.193, -6.237, 12.243], [-6.064, -3.161, 12.25], [-1.68, 0.072, 12.26], [-6.054, -0.059, 12.174], [-8.606, -4.642, 12.569], [-3.796, -4.737, 12.57], [-4.079, 1.716, 12.57], [-3.822, -1.643, 12.496], [-4.715, -6.196, 13.615], [-4.502, -3.174, 13.607], [-0.278, 0.194, 13.625], [-4.481, -0.025, 13.502], [-6.967, -4.272, 14.624], [-6.562, -1.576, 14.614], [-7.536, -6.931, 14.642], [-6.438, 1.19, 14.424], [-7.249, -0.081, 15.979], [-9.41, 1.416, 15.973], [-9.939, -1.436, 15.97], [-10.512, -4.158, 15.971], [-11.288, -6.743, 15.998], [-7.762, -2.835, 15.996], [-13.008, -2.395, 16.029], [-13.366, -5.304, 16.0], [-5.682, 0.476, 18.063], [-8.014, 2.033, 18.142], [-8.609, -0.686, 18.128], [-9.175, -3.421, 18.142], [-9.752, -6.17, 18.095], [-10.945, 0.88, 18.09], [-11.514, -1.865, 18.117], [-12.086, -4.599, 18.135], [-7.136, -0.105, 20.325], [-9.477, 1.454, 20.325], [-10.062, -1.274, 20.325], [-10.648, -4.003, 20.325], [-11.233, -6.731, 20.325], [-7.721, -2.833, 20.325], [-12.989, -2.444, 20.325], [-13.574, -5.172, 20.325], [-5.672, 0.48, 22.548], [-8.014, 2.039, 22.548], [-8.599, -0.69, 22.548], [-9.184, -3.418, 22.548], [-9.77, -6.147, 22.548], [-10.94, 0.87, 22.548], [-11.526, -1.859, 22.548], [-12.111, -4.588, 22.548]]}, "structure_relaxed_by_DFT": {"cell_angstrom": [[-4.683, 3.118, 0.0], [-4.683, -9.355, 0.0], [0.0, 0.0, 28.048]], "elements": ["F", "F", "F", "F", "Zn", "Zn", "Zn", "Zn", "F", "F", "F", "F", "F", "F", "F", "F", "Zn", "Zn", "Zn", "Zn", "F", "F", "F", "F", "F", "F", "F", "F", "Zn", "Zn", "Zn", "Zn", "F", "F", "F", "F", "F", "F", "F", "F", "Zn", "Zn", "Zn", "Zn", "F", "F", "F", "F", "Mo", "Mo", "Mo", "Mo", "Mo", "Mo", "Mo", "Mo", "Mo", "Mo", "Mo", "Mo", "Mo", "Mo", "Mo", "Mo", "Mo", "Mo", "Mo", "Mo", "Mo", "Mo", "Mo", "Mo", "Mo", "Mo", "Mo", "Mo", "Mo", "Mo", "Mo", "Mo"], "positions_angstrom": [[-7.647, -6.24, 5.5], [-7.647, -3.122, 5.5], [-2.964, -0.004, 5.5], [-2.964, -3.122, 5.5], [-7.073, -4.681, 6.48], [-2.39, -4.681, 6.48], [-2.39, 1.556, 6.48], [-2.39, -1.563, 6.48], [-5.988, -6.238, 7.346], [-5.988, -3.12, 7.346], [-1.305, -0.001, 7.346], [-5.988, -0.001, 7.346], [-8.394, -4.678, 7.964], [-3.711, -4.678, 7.964], [-3.711, 1.558, 7.964], [-3.711, -1.56, 7.964], [-4.685, -6.237, 8.852], [-4.685, -3.119, 8.852], [-0.002, -0.0, 8.852], [-4.685, -0.0, 8.852], [-5.606, -4.678, 9.776], [-5.606, -1.559, 9.776], [-5.606, -7.796, 9.776], [-0.923, -1.559, 9.776], [-7.941, -6.194, 10.238], [-3.221, -6.233, 10.238], [-3.267, 0.005, 10.258], [-3.216, -3.141, 10.226], [-7.05, -4.644, 11.229], [-2.301, -4.704, 11.206], [-2.481, 1.615, 11.188], [-2.308, -1.601, 11.185], [-6.233, -6.216, 12.193], [-6.114, -3.146, 12.216], [-1.695, 0.082, 12.22], [-6.067, -0.062, 12.13], [-8.663, -4.604, 12.48], [-3.854, -4.709, 12.473], [-4.111, 1.717, 12.522], [-3.857, -1.648, 12.421], [-4.741, -6.158, 13.584], [-4.515, -3.164, 13.581], [-0.324, 0.273, 13.624], [-4.473, -0.039, 13.498], [-7.022, -4.284, 14.532], [-6.605, -1.541, 14.523], [-7.53, -6.95, 14.554], [-6.441, 1.26, 14.296], [-7.146, -0.05, 15.906], [-9.349, 1.394, 15.901], [-9.906, -1.472, 15.886], [-10.462, -4.212, 15.856], [-11.221, -6.794, 15.937], [-7.699, -2.848, 15.929], [-12.907, -2.426, 15.939], [-13.33, -5.299, 15.965], [-5.62, 0.445, 18.015], [-7.959, 2.005, 18.091], [-8.556, -0.713, 18.058], [-9.123, -3.448, 18.075], [-9.703, -6.186, 18.058], [-10.887, 0.851, 18.025], [-11.455, -1.897, 18.049], [-12.039, -4.603, 18.087], [-7.083, -0.119, 20.239], [-9.425, 1.44, 20.239], [-10.01, -1.289, 20.239], [-10.595, -4.017, 20.239], [-11.181, -6.746, 20.239], [-7.669, -2.848, 20.239], [-12.937, -2.458, 20.239], [-13.522, -5.187, 20.239], [-5.62, 0.465, 22.462], [-7.961, 2.025, 22.462], [-8.547, -0.704, 22.462], [-9.132, -3.433, 22.462], [-9.717, -6.161, 22.462], [-10.888, 0.855, 22.462], [-11.473, -1.874, 22.462], [-12.059, -4.602, 22.462]]}, "notes_on_the_results": {"warnings": ["This interface has reacted: the film has pulled 2 F out of place, breaking each one's shortest bond to the ceramic. So these works are not those of an intact interface.", "Relaxed from where they part, the two sides would give 2.02 J/m². The work to part is less, since a side lies lower when it's relaxed as it was first made.", "The ceramic itself would cleave for less than the work of adhesion, at 1.60 J/m²."]}, "run_times": ["search of a film's placings with PET-MAD (80 atoms): 109 s on 16 vCPUs (AMD EPYC).", "r²SCAN+rVV10 relaxation of a slab, 6 runs (32 to 80 atoms): 26 to 703 s each on 16 vCPUs (AMD EPYC, Intel Xeon).", "r²SCAN+rVV10 levels of a slab (80 atoms): 114 s on 16 vCPUs (Intel Xeon)."]}